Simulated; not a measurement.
{"title": "Diffusion of Nb through C49 TiSi₂, by Ti vacancies", "series": ["Guests in C49 TiSi₂, on the Ti site", "Nb in silicides, on a metal's site"], "method": "Plane-wave PAW DFT in our DFT code, in a neutral periodic cell of the ideal crystal, of fixed size, at 0 K, with no zero-point energy or spin–orbit coupling. The learned potential PET-OMat-S 1.0 proposed starting structures, and gives none of the values. r²SCAN relaxed them with quicker settings: a 2×2×2 k-mesh, a smearing of 0.2 eV, coarser grids, larger cores for a host's late metals, and plane waves that fade out around 390 eV. r²SCAN's energies are single points at those structures, on a 5×5×5 mesh (interpolated from a coarser one) with that cutoff at 390 eV and a search for lower electronic and magnetic states, and are extrapolated from a smearing of 0.1 eV to none. PBEsol, RPBE and optB86b-vdW gave single points on the coarse mesh, with spin only where r²SCAN has moments and with those structures stretched to each one's own lattice, and take r²SCAN's correction for the mesh.", "search": "The potential found 12 forms and tried 69 paths between them. r²SCAN then made 13 relaxations, screened the saddles that could matter by single points, and made 10 climbing-image elastic bands, from bent starts. No saddle's vibrations were calculated. The search allows one vacancy, within 6.0 Å of the guest, and at most one host atom on a wrong site, so it leaves out clusters of vacancies. This is diffusion through the perfect lattice, while in a real film grain boundaries are often much faster.", "definitions": "The migration barrier is the highest saddle of the lowest path found on which the guest can travel without end, over the defect's lowest form. The pair has to travel as a whole, so the vacancy must also get round the guest, or leave it and come back. A binding energy is positive where the two attract. The activation energies are the highest saddle over the lone guest on its site, with and without the cost of making the vacancy, and hold at low temperature while few guests are paired. But where a vacancy costs less than the binding energy, most guests on these sites are paired in equilibrium, so the one with equilibrium vacancies counts from the pair, and equals the migration barrier. Clusters aren't allowed for. A guest that prefers another sort of site has to pay that difference too. A removed host atom goes to a reservoir at either of two limits. Each is where the host meets that pure element (hexagonal close-packed Ti; diamond-cubic Si) or, if that comes first, where the other element's vacancies cost nothing. Each method has its own limits, which are named as in r²SCAN. These are outer bounds, which ignore antisites, the host's other compounds and any that the guest would form. A relaxation volume is by how much the defect would swell the crystal at a fixed shape (which the bulk modulus also assumes), and directions are on the conventional cell's three axes.", "known_errors": "Against measurements, the main method's activation energies with equilibrium vacancies, taken at a pure element's chemical potential or midway between the two and not at these records' narrower limits, were 51% off on average (2.25 eV, and at worst 101% too high, for Mo in MoSi₂) for 10 cases in TiC, ZrC, NbC, NiAl, MoSi₂, TiSi₂, CoSi₂ and TiN, and 9 were too high. That misses our mark for the values. The other functionals erred alike. The cell's size and the search's limits explain a part. The rest, which wasn't tested, is probably that real samples are off stoichiometry, and diffuse by clusters of defects or along boundaries. So diffusion in a real film may be many decades faster. The barrier wasn't checked apart from the other terms. In tests, a final mesh 1.6 times as dense moved 9 barriers by 0.01 eV on average (0.4% of their size, and 0.03 eV at most), and 21 vacancies' formation energies by 0.03 eV on average (1.4% of their size, and 0.13 eV at most). Cells of twice the size moved 14 barriers by 0.09 eV on average (3.0% of their size, and 0.39 eV at most), and 12 vacancies' formation energies by 0.07 eV on average (2.3% of their size, and 0.29 eV at most). VASP in our DFT code's place moved 7 barriers by 0.01 eV on average (0.3% of their size, and 0.02 eV at most), and 4 vacancies' formation energies by 0.01 eV on average (0.3% of their size, and 0.02 eV at most). The search can miss a lower path or form. Of 53 routes that a test searched again, twice as hard and with other potentials, 4 ended with a saddle or a resting form over 0.1 eV lower, and 2 with one that much higher, by up to 23% of the barrier. Binding energies are less sure in proportion. The denser mesh moved 7 of them by 0.03 eV on average (9% of their size, and 0.06 eV at most), and the larger cells moved 10 by 0.04 eV (10%, and 0.14 eV at most).", "doubts": ["Some of these results are doubtful; see the notes after them."], "host": {"name": "C49 TiSi₂", "structure": "ZrSi₂ type (C49)", "space_group": "Cmcm (63)", "r²SCAN lattice constants, Å": [3.527, 13.514, 3.565], "r²SCAN bulk modulus, GPa": 139, "supercell": "120 sites, at least 13.2 Å from their images", "formation energy, eV per atom": {"r²SCAN": -0.55, "PBEsol": -0.67, "RPBE": -0.52, "optB86b-vdW": -0.57}, "r²SCAN mean Bader charges, e": {"Ti": 1.25, "Si": -0.62}, "r²SCAN chemical potentials, in eV from the pure elements'": {"Ti-rich (where Si vacancies cost nothing)": {"Ti": -0.25, "Si": -0.71}, "Si-rich": {"Ti": -1.66, "Si": 0.0}}}, "values": {"migration barrier, eV": {"r²SCAN": 5.53, "PBEsol": 5.69, "RPBE": 5.11, "optB86b-vdW": 5.32}, "vacancy's formation energy, eV": {"against pure Ti": {"r²SCAN": 2.93, "PBEsol": 2.94, "RPBE": 2.59, "optB86b-vdW": 2.79}, "Ti-rich (where Si vacancies cost nothing)": {"r²SCAN": 2.69, "PBEsol": 2.94, "RPBE": 2.4, "optB86b-vdW": 2.79}, "Si-rich": {"r²SCAN": 1.27, "PBEsol": 0.93, "RPBE": 1.03, "optB86b-vdW": 1.09}}, "activation energy with equilibrium vacancies, eV": {"Ti-rich (where Si vacancies cost nothing)": {"r²SCAN": 8.06, "PBEsol": 8.49, "RPBE": 7.38, "optB86b-vdW": 7.98}, "Si-rich": {"r²SCAN": 6.65, "PBEsol": 6.48, "RPBE": 6.0, "optB86b-vdW": 6.28}}, "binding energy of the lowest pair, eV": {"r²SCAN": 0.15, "PBEsol": 0.14, "RPBE": 0.13, "optB86b-vdW": 0.13}, "activation energy at a fixed concentration of vacancies, eV": {"r²SCAN": 5.37, "PBEsol": 5.55, "RPBE": 4.98, "optB86b-vdW": 5.19}, "r²SCAN binding energy of a pair 4.69 Å apart, partly with the quicker settings, eV": 0.04, "the path's highest hop that moves the guest": {"in which": "an atom of Si moves 2.95 Å and the guest moves 2.21 Å", "its top over the lowest pair, eV": {"r²SCAN": 4.72, "PBEsol": 4.49, "RPBE": 4.18, "optB86b-vdW": 4.34}}, "directions": "That barrier is for travel along [1 0 0] or any equivalent. A vacancy that goes further than 6.0 Å from the guest wasn't tried, and might open more directions at that barrier.", "migration barrier within the (0 1 0) plane or any equivalent (an upper bound), eV": {"r²SCAN": 5.9, "PBEsol": 5.69, "RPBE": 5.37, "optB86b-vdW": 5.56}, "migration barrier in all three dimensions (an upper bound), eV": {"r²SCAN": 7.33, "PBEsol": 7.55, "RPBE": 6.75, "optB86b-vdW": 7.1}, "agreement": "r²SCAN, PBEsol, RPBE and optB86b-vdW put the migration barrier from 5.11 to 5.69 eV, a spread of 10% of r²SCAN's value."}, "rates": {"about": "Each is log₁₀ of a rate in s⁻¹, as ν exp(−E/kT) with that functional's energy. ν is 6.7 THz, the frequency in a sine-shaped well of the limiting hop's r²SCAN height, length and mass. That leaves out the entropy and the number of equivalent hops, which can add two or more decades, and an error of 0.1 eV is 0.75 decades at 400 °C.", "one pair's passages over the highest saddle": {"100 °C": {"r²SCAN": -61.8, "PBEsol": -64.1, "RPBE": -56.2, "optB86b-vdW": -59.0}, "400 °C": {"r²SCAN": -28.5, "PBEsol": -29.8, "RPBE": -25.4, "optB86b-vdW": -27.0}, "800 °C": {"r²SCAN": -13.1, "PBEsol": -13.9, "RPBE": -11.2, "optB86b-vdW": -12.1}}}, "the lowest form, in r²SCAN": {"form": "The guest is on a site of Ti, 0.01 Å from its centre. Empty site: Ti (3.3 Å from the guest).", "guest's nearest atoms' distances, Å": {"Si": [2.59, 2.59, 2.61, 2.61, 2.66, 2.69, 2.69, 2.69, 2.87, 2.87], "Ti": [3.33]}, "guest's Bader charge, e": 0.93, "guest's Bader volume, Å³": 13.8, "guest's moment, μB": 0.0, "relaxation volume, Å³": -3.3, "atoms around the guest (x y z from it, Å)": "Si 1.79 0.70 1.74; Si -1.79 0.70 1.74; Si 1.75 0.72 -1.80; Si -1.75 0.72 -1.80; Si 0.00 -1.99 1.77; Si 1.78 -2.01 -0.02; Si -1.78 -2.01 -0.02; Si 0.00 -1.99 -1.81; Si 1.66 2.34 -0.07; Si -1.66 2.34 -0.07; Ti 0.00 2.81 1.80"}, "the highest saddle, in r²SCAN": {"on a hop in which": "an atom of Ti moves 3.5 Å", "that atom's nearest atoms' distances, Å": {"Si": [2.24, 2.27, 2.41, 2.67, 2.68, 2.78]}, "guest's nearest atoms' distances, Å": {"Si": [2.59, 2.59, 2.6, 2.64, 2.66, 2.67, 2.67, 2.69, 2.86, 3.02], "Ti": [3.36]}, "guest's Bader charge, e": 0.93, "guest's Bader volume, Å³": 13.9, "guest's moment, μB": 0.0, "relaxation volume, Å³": 13.1, "atoms around the guest (x y z from it, Å)": "Si -1.77 0.75 1.73; Si 1.78 0.72 1.75; Si 1.74 0.72 -1.80; Si -1.76 0.81 -1.79; Si 0.01 -1.97 1.79; Si 1.77 -2.00 -0.03; Si -1.77 -2.00 0.00; Si 0.01 -2.00 -1.80; Si 1.63 2.35 -0.07; Si -1.76 2.46 -0.11; Ti 0.00 2.83 1.81"}, "path": {"about": "Energies here are r²SCAN's with the quicker settings, over form A, which is the lowest with the final ones. These hops can be repeated without end, and each round advances the guest by 3.53 Å along [1 0 0] on average.", "forms": {"A": {"energy, eV": 0.0, "form": "The guest is on a site of Ti, 0.01 Å from its centre. Empty site: Ti (3.3 Å from the guest)."}, "B": {"energy, eV": 0.07, "form": "The guest is on a site of Ti, 0.03 Å from its centre. Empty site: Ti (4.9 Å from the guest)."}, "C": {"energy, eV": 0.08, "form": "The guest is on a site of Ti, 0.02 Å from its centre. Empty site: Ti (3.5 Å from the guest)."}, "D": {"energy, eV": 3.87, "form": "The guest lies off the sites, 0.71 Å from the nearest. Empty or shared sites: Si (0.7 Å from the guest), Ti (2.2 Å from the guest). An atom of Si (2.5 Å from the guest) stands on a site of Ti."}, "E": {"energy, eV": 3.96, "form": "The guest lies off the sites, 0.71 Å from the nearest. Empty or shared sites: Si (0.7 Å from the guest), Ti (2.2 Å from the guest), Ti (2.2 Å from the guest), Si (3.0 Å from the guest). An atom of Si (2.6 Å from the guest) lies off the sites, 2.45 Å from an atom of Si. An atom of Si (2.6 Å from the guest) lies off the sites, 2.44 Å from an atom of Si."}}, "hops": [{"from": "A", "to": "B", "in which": "an atom of Ti moves 3.5 Å", "top, eV": 5.49}, {"from": "B", "to": "C", "in which": "an atom of Ti moves 3.32 Å", "top, eV": 5.14}, {"from": "C", "to": "D", "in which": "an atom of Si moves 2.95 Å and the guest moves 2.21 Å", "top, eV": 4.65}, {"from": "D", "to": "E", "in which": "an atom of Si moves 1.21 Å", "top, eV": 4.05}, {"from": "E", "to": "D", "in which": "an atom of Si moves 1.21 Å", "top, eV": 4.05}, {"from": "D", "to": "C", "in which": "an atom of Si moves 2.95 Å and the guest moves 2.21 Å", "top, eV": 4.65}, {"from": "C", "to": "B", "in which": "an atom of Ti moves 3.32 Å", "top, eV": 5.14}, {"from": "B", "to": "A", "in which": "an atom of Ti moves 3.5 Å", "top, eV": 5.49}]}, "notes_on_the_results": {"doubts": ["A host atom's hop limits the path, and atoms can take wrong sites well under its top. Cycles with two host atoms on wrong sites weren't tried, so the barrier is an upper bound."]}, "run_times": ["r²SCAN relaxation of the perfect supercell, in our DFT code (120 atoms): 64 s on 16 vCPUs (AMD EPYC).", "r²SCAN single points at the full cutoff, on the fine mesh with a search for lower electronic states, and on the coarse mesh, in our DFT code, 10 runs (119 to 120 atoms): 25 to 36 s each on one H100.", "single points in PBEsol, RPBE, optB86b-vdW, in our DFT code, 4 runs (119 to 120 atoms): 10 to 34 s each on one H100.", "relaxations of a reference crystal or molecule in each functional, in our DFT code, 8 runs (1 to 8 atoms): 5 to 69 s each on 8 vCPUs (AMD EPYC).", "a search for forms and paths with the learned potential PET-OMat-S 1.0, which only proposes structures (119 atoms): 764 s on 8 vCPUs (Intel Xeon).", "a stretch of the search for the lowest path, which is many r²SCAN relaxations and elastic bands, in our DFT code (119 atoms): 279 s on one H100.", "a search for single sites' forms with the learned potential PET-OMat-S 1.0, which only proposes structures, 2 runs (119 to 120 atoms): 73 to 320 s each on 4 vCPUs (AMD EPYC).", "r²SCAN relaxations of one site, in our DFT code, 2 runs (119 to 120 atoms): 164 to 337 s each on 8 vCPUs (AMD EPYC, AMD EPYC 9755)."]}